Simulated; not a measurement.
{"formula": "Rh2PdPt", "space_group": "P4mm", "property": "relaxed structure and formation energy", "method": {"name": "r²SCAN", "program": "dft", "known_error": "On alloys and other crystals with few anions or none in our tests, it missed measured formation enthalpies by 0.05 eV per atom and volumes by 1.5% on average. Its competing phases and elements may have used any of our builds. Put on one zero, their energies agreed within 0.13 meV per atom in nine of ten, but about one magnetic run in fifty ended in another state."}, "notes": ["A learned potential took the relaxation's first steps, and DFT finished it. No distortion of lower symmetry was looked for, except any that an order of spins or orbitals brings, so the crystal may be unstable against one.", "The values with spin–orbit coupling rest on a further run, with no atom moved. All the others leave it out.", "The hull is built from a list of measured and predicted phases of these elements, in the same method. Most of those were relaxed by a learned potential and then loosely by DFT, which in a few left the potential's cell as it was.", "In our tests the cohesive energies of 22 transition metals missed by 0.4 eV per atom on average, and a compound carries its elements' errors in proportion.", "The states at the Fermi level are averaged over about 0.1 eV.", "A label such as Rh1 counts that element's sites, in the structure's order.", "The formation energy is relative to fcc Rh, fcc Pd (ferromagnetic in r²SCAN, unlike the real metal; the moments lower that metal by about 10 meV per Pd atom) and fcc Pt.", "Our list of phases has no other structure of this formula, so none was compared."], "structure": {"cell": {"a": 2.728, "c": 7.745}, "sites": [["Rh", "1a", 0, 0, 0], ["Rh", "1b", 0.5, 0.5, 0.2314], ["Pd", "1a", 0, 0, 0.484], ["Pt", "1b", 0.5, 0.5, 0.7485]], "relaxed_in": "r²SCAN", "before_relaxation": {"source": "a calculated one from the Alexandria database", "space_group": "P4mm", "cell": {"a": 2.753, "c": 7.825}, "sites": [["Rh", "1a", 0, 0, 0], ["Rh", "1b", 0.5, 0.5, 0.2327], ["Pd", "1a", 0, 0, 0.4855], ["Pt", "1b", 0.5, 0.5, 0.748]]}}, "values": {"formation_energy_eV_per_atom": 0.0, "energy_above_hull_meV_per_atom": 25, "cohesive_energy_eV_per_atom": 5.17, "band_gap_eV": 0.0, "states_at_fermi_level_per_eV_per_atom": 1.5, "unenhanced_sommerfeld_coefficient_mJ_per_K2_per_mol_of_atoms": 3.55, "density_g_per_cm3": 14.61, "volume_Å3_per_atom": 14.41, "magnetic_order": "none", "kind_of_order_is_decided_in_this_method": false, "list_of_orders": [{"order": "parallel spins (0.2 μB on Rh)", "energy_meV_per_magnetic_atom": -0.7}, {"order": "no moments", "energy_meV_per_magnetic_atom": 0}], "formation_energy_with_spin_orbit_eV_per_atom": -0.001, "band_gap_with_spin_orbit_eV": 0.0, "states_at_fermi_level_with_spin_orbit_per_eV_per_atom": 1.48, "dimensions_of_bonding": 3, "is_polar": true, "nearest_neighbours_Å": {"Rh–Rh": 2.63, "Pd–Pd": 2.73, "Pt–Pt": 2.73}, "neighbours": {"Rh1": "8 Rh (4 at 2.63 and 4 at 2.73 Å) and 4 Pt at 2.74 Å [cuboctahedron]", "Rh2": "8 Rh (4 at 2.63 and 4 at 2.73 Å) and 4 Pd at 2.75 Å [cuboctahedron]", "Pd": "4 Pd at 2.73 Å, 4 Rh at 2.75 Å and 4 Pt at 2.81 Å [cuboctahedron]", "Pt": "4 Pt at 2.73 Å, 4 Rh at 2.74 Å and 4 Pd at 2.81 Å [cuboctahedron]"}, "lowest_mixture_of_other_formulas": [{"formula": "Rh3Pt", "space_group": "I4/mmm", "share_of_atoms": 0.667, "formation_energy_eV_per_atom": -0.023, "structure_is_from": "the Materials Project"}, {"formula": "Pd3Pt", "space_group": "Cmmm", "share_of_atoms": 0.333, "formation_energy_eV_per_atom": -0.026, "structure_is_by_analogy": true}], "energy_above_that_mixture_meV_per_atom": 25}, "notes_on_the_results": {"notes": ["No state is clearly lower than this one, of those found from 13 collinear starts. The list's distances and energies, per Rh or Pd atom, are from rougher runs with fewer k-points, on the structure relaxed from parallel spins. With the two compared states relaxed and with the full k-points, this state lies 0.1 meV per Rh or Pd atom above parallel spins. That is so slight that the simpler state is shown by convention."]}, "run_times": {"relaxation_and_ground_state": ["The learned potential PET-MAD, first guess at the structure, which DFT may not use (4 atoms): 11 s on 4 vCPUs (Intel Xeon).", "r²SCAN single point, 22 runs: from 7 s (4 atoms, 768 k-points, light settings) to 79 s (8 atoms, 392 k-points, spin-polarised, light settings) on 4 vCPUs (AMD EPYC), summing to 7.9 min.", "r²SCAN single point, 2 runs (spin-polarised, light settings): 17 s (8 atoms, 384 k-points) and 24 s (16 atoms, 192 k-points) on 16 vCPUs (AMD EPYC).", "r²SCAN relaxation, 2 runs (4 atoms, 726 k-points, spin-polarised, 5 steps): 31 to 34 s each on 4 vCPUs (AMD EPYC).", "r²SCAN relaxation, 3 runs (4 atoms, 3,468 k-points): from 14 s (4 steps) to 37 s (spin-polarised, 5 steps) on 16 vCPUs (AMD EPYC), summing to 84 s.", "r²SCAN single point with band energies (4 atoms, 768 k-points, bands at 333 k-points): 19 s on 4 vCPUs (AMD EPYC).", "r²SCAN single point with density of states (4 atoms, 2,250 k-points): 20 s on 4 vCPUs (AMD EPYC).", "r²SCAN+SOC single point with density of states (4 atoms, 2,250 k-points): 20 s on 16 vCPUs (AMD EPYC).", "Together these used 78 vCPU-minutes."]}}